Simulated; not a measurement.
{"formula": "CaH2", "space_group": "Pnma", "property": "dielectric response", "method": {"name": "r²SCAN perturbation theory, at 0 K", "program": "our DFT code", "known_error": "In our tests against measurements, in r²SCAN, electronic permittivities of main-group and closed-shell compounds were typically 4% too high (65 crystals), and static ones under 20 were 4% off (85, mostly measured at room temperature)."}, "notes": ["The indices and the reflectance, at normal incidence, hold well below the gap and above the vibrations, and the polarisability is by Clausius and Mossotti's relation. A single permittivity is a mean over directions, and the single index and the reflectance follow from the mean electronic permittivity. The principal indices are listed lowest first, and the birefringence is their spread.", "Tensors have x along a and y in the plane of a and b, and a Born tensor is that of the atom at its site's listed position, with a row for each direction of the field. An element's sites are numbered in the structure's order.", "The listed frequencies are harmonic, at Γ and transverse, with each degenerate set given once. Stability away from Γ wasn't calculated.", "The remaining notes are on the crystal's structure and ground state.", "The gap in r²SCAN is typically 20 to 30% too narrow, by our tests."], "caution": "The crystal's structure or ground state is in some doubt; see the notes after the results.", "structure": {"cell": {"a": 5.888, "b": 3.555, "c": 6.759}, "sites": [["Ca", "4c", 0.2392, 0.25, 0.1111], ["H", "4c", 0.3557, 0.25, 0.4278], ["H", "4c", 0.4737, 0.25, 0.8238]], "relaxed_in": "r²SCAN", "starting_structure": "a measured one from the Crystallography Open Database"}, "values": {"static_permittivity": 10.9, "electronic_permittivity": 4.1, "ionic_permittivity": 6.79, "refractive_index": 2.02, "principal_refractive_indices": [2.002, 2.021, 2.049], "birefringence": 0.047, "reflectance_below_the_gap": 0.115, "electronic_polarisability_Å3_per_formula_unit": 4.29, "static_permittivity_tensor": [[11.1, 0, 0], [0, 10.5, 0], [0, 0, 11.1]], "electronic_permittivity_tensor": [[4.08, 0, 0], [0, 4.01, 0], [0, 0, 4.2]], "born_charges_e": [{"site": "Ca", "mean": 1.98, "tensor": [[1.97, 0, -0.01], [0, 1.94, 0], [0.08, 0, 2.02]]}, {"site": "H1", "mean": -0.96, "tensor": [[-0.96, 0, 0.02], [0, -0.9, 0], [0.05, 0, -1.01]]}, {"site": "H2", "mean": -1.02, "tensor": [[-1.01, 0, -0.03], [0, -1.04, 0], [-0.05, 0, -1.01]]}], "infrared_active_frequencies_cm-1": [191, 236, 593, 601, 617, 717, 780, 914, 1017, 1032, 1076, 1168], "permittivity_that_each_adds": [0.02, 0.17, 1.88, 1.41, 2.01, 0.69, 0.23, 0.07, 0.15, 0.0, 0.16, 0.0], "other_optical_frequencies_cm-1": [122, 145, 154, 173, 199, 231, 272, 656, 685, 696, 734, 745, 774, 915, 976, 988, 1007, 1039, 1048, 1051, 1119], "highest_polar_longitudinal_frequency_cm-1": 1204}, "ground_state": {"method": "r²SCAN", "program": "our DFT code", "energy_above_hull_meV_per_atom": 0, "magnetic_order": "none"}, "notes_on_the_results": {"notes": ["Of the 6.79 that the ions add to the mean permittivity, 2.01 comes from the vibration at 617 cm⁻¹ (kinetic energy 96% H), 1.88 from that at 593 cm⁻¹ (97% H) and 1.41 from that at 601 cm⁻¹ (95% H). The lowest vibration that adds 0.1 or more is at 236 cm⁻¹ (96% Ca), and adds 0.17. The polar vibrations' mean frequency, weighted by what each adds and taken over inverse squares, is 587 cm⁻¹.", "The lowest optical vibration's kinetic energy is 98% Ca, and the highest one's 100% H.", "The structure's symmetry forbids piezoelectricity.", "The remaining notes are on the crystal's structure and ground state.", "Only estimates put some other structures of this formula higher, so one may still be lower. They rest partly on a stored DFT result in VASP's r²SCAN, shifted by a fit to the scale of our DFT code's r²SCAN, and partly on a structure that a learned potential relaxed, and DFT didn't."]}, "run_times": {"this_property": ["Our DFT code, r²SCAN DFPT Γ-point phonons, permittivity and Born charges with their ground state (12 atoms, 60 k-points, further k-points of its own for the field's response): 12 s on 16 vCPUs (AMD EPYC)."]}}